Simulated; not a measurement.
{"formula": "FeSc2PuO8", "space_group": "Cmmm", "property": "relaxed structure and formation energy", "method": {"name": "r²SCAN+U (U = 2.5 eV on Fe and 1 eV on Pu)", "program": "dft", "known_error": "On 18 oxides and halides of Np and Pu in our tests, each left out of the fit of its elements' energies, it missed measured formation enthalpies by 0.04 eV per atom on average, but, partly against estimated enthalpies, it put some halides 0.05 to 0.27 too low."}, "notes": ["A learned potential took the relaxation's first steps, and DFT finished it. No distortion of lower symmetry was looked for, except any that an order of spins or orbitals brings, so the crystal may be unstable against one.", "The values with spin–orbit coupling rest on a further run, with no atom moved and the spins started along c. All the others leave it out.", "The hull is built from a list of measured and predicted phases of these elements, in the same method. Most of those were relaxed by a learned potential and then loosely by DFT, which in a few left the potential's cell as it was.", "The energies of the metals with a U, and of O₂, F₂ and Cl₂, each have a shift that is fitted to measured formation enthalpies.", "The density takes Pu's mass number as 244.", "A label such as O1 counts that element's sites, in the structure's order.", "Our list of phases has no other structure of this formula, so none was compared.", "The moments on plutonium are the spins alone, without the orbital moment, which opposes the spin and is usually as large or larger. The real moments on plutonium, and their order, may be quite different, or they may vanish.", "Plutonium has no stable isotope, so this crystal is radioactive.", "Its gap is called direct or indirect in the zone of the magnetic cell, which is twice as large as the crystal's primitive cell and folds its bands.", "The formation energy isn't corrected for spin–orbit coupling.", "In our tests on oxides, the gap in r²SCAN with a U missed measured ones by 0.5 eV on average, and was about as often too wide as too narrow.", "With spin–orbit coupling a gap in r²SCAN+U is usually too narrow, so it needn't be nearer the real one than the gap without.", "r²SCAN+U can choose the wrong magnetic order, or give one to a crystal that really has none."], "caution": "Some of these results are doubtful; see the notes after them.", "structure": {"cell": {"a": 6.587, "b": 6.871, "c": 6.424}, "sites": [["Fe", "2a", 0, 0, 0], ["Sc", "4l", 0, 0.5, 0.2327], ["Pu", "2d", 0, 0, 0.5], ["O", "4g", 0.2944, 0, 0], ["O", "4h", 0.2989, 0, 0.5], ["O", "8n", 0, 0.1888, 0.2587]], "relaxed_in": "r²SCAN+U (U = 2.5 eV on Fe and 1 eV on Pu)", "before_relaxation": {"source": "a calculated one from the Alexandria database", "space_group": "Cmmm", "cell": {"a": 6.668, "b": 6.954, "c": 6.453}, "sites": [["Fe", "2a", 0, 0, 0], ["Sc", "4l", 0, 0.5, 0.2328], ["Pu", "2d", 0, 0, 0.5], ["O", "4g", 0.2955, 0, 0], ["O", "4h", 0.2983, 0, 0.5], ["O", "8n", 0, 0.1887, 0.2588]]}}, "values": {"formation_energy_eV_per_atom": -2.768, "energy_above_hull_meV_per_atom": 134, "band_gap_eV": 1.5, "gap_is_direct": false, "least_direct_gap_eV": 1.54, "density_g_per_cm3": 5.91, "volume_Å3_per_atom": 12.12, "magnetic_order": "antiferromagnetic", "kind_of_order_is_decided_in_this_method": true, "net_moment_μB_per_formula_unit": 0.0, "band_gap_with_spin_orbit_eV": 1.38, "dimensions_of_bonding": 3, "is_polar": false, "nearest_neighbours_Å": {"Fe–O": 1.94, "Pu–O": 1.97, "Sc–O": 2.02}, "neighbours": {"Fe": "6 O (2 at 1.94 and 4 at 2.11 Å) [FeO₆ octahedron, angles 76 to 104°]", "Sc": "6 O (2 at 2.02, 2 at 2.14 and 2 at 2.17 Å) [ScO₆ octahedron, angles 75 to 100°]", "Pu": "6 O (2 at 1.97 and 4 at 2.02 Å) [PuO₆ octahedron, angles 80 to 100°]", "O1": "1 Fe at 1.94 Å and 2 Sc at 2.02 Å", "O2": "1 Pu at 1.97 Å and 2 Sc at 2.17 Å", "O3": "1 Pu at 2.02 Å, 1 Fe at 2.11 Å and 1 Sc at 2.14 Å"}, "shortest_distances_of_other_pairs_Å": {"Sc–Sc": 2.99, "Fe–Pu": 3.21, "Fe–Sc": 3.62, "Sc–Pu": 3.71}, "lowest_mixture_of_other_formulas": [{"formula": "Sc2O3", "space_group": "Ia-3", "share_of_atoms": 0.417, "formation_energy_eV_per_atom": -3.946, "structure_is_from": "the Materials Project"}, {"formula": "PuO2", "space_group": "Fm-3m", "share_of_atoms": 0.25, "formation_energy_eV_per_atom": -3.613, "structure_is_from": "the Materials Project"}, {"formula": "Fe2O3", "space_group": "R-3c", "share_of_atoms": 0.208, "formation_energy_eV_per_atom": -1.703, "structure_is_from": "the Materials Project"}, {"formula": "O2", "share_of_atoms": 0.125}], "energy_above_that_mixture_meV_per_atom": 134}, "notes_on_the_results": {"notes": ["Through its 6 O, Fe shares edges with 2 Pu, and corners with 8 Sc. Through its 6 O, Sc shares edges with 2 Sc, and corners with 4 Fe and 4 Pu. Through its 6 O, Pu shares edges with 2 Fe, and corners with 8 Sc.", "The formation energy is relative to Fe's fitted energy, hcp Sc (ferromagnetic in r²SCAN, unlike the real metal; the moments lower that metal by about 40 meV per Sc atom), Pu's fitted energy and O₂'s fitted energy.", "Occupations of the d and f shells' natural orbitals, out of 1 for each spin, with U = 2.5 eV on Fe and 1 eV on Pu: Fe, majority 1.00 × 2, 0.99 × 2, 0.97 and minority 0.27, 0.23, 0.12, 0.09, 0.06; Pu, majority 0.99, 0.54, 0.52, 0.48, 0.25, 0.23, 0.22 and minority 0.38, 0.35, 0.31, 0.23, 0.18, 0.15, 0.01. These 5f orbitals are found without spin–orbit coupling, which would mix them, so the real states are combinations of them.", "The electrons with a U may settle in several states, and this is the lowest that a search found in this cell."]}, "run_times": {"relaxation_and_ground_state": ["The learned potential PET-OMat, first guess at the structure, which DFT may not use (12 atoms): 15 s on 4 vCPUs (AMD EPYC).", "r²SCAN+U single point, 22 runs: from 12 s (12 atoms, 36 k-points, light settings) to 2.1 min (12 atoms, 72 k-points, spin-polarised) on 4 vCPUs, summing to 16 min.", "r²SCAN+U single point, 2 runs (spin-polarised): 12 s (12 atoms, 72 k-points) and 40 s (24 atoms, 128 k-points) on 16 vCPUs (AMD EPYC).", "r²SCAN+U search for the lowest filling of the orbitals, 3 runs (spin-polarised, light settings): from 15 s (12 atoms, 3×3×3 k-mesh) to 27 s (24 atoms, 12 k-points) on 4 vCPUs (Intel Xeon), summing to 59 s.", "r²SCAN+U relaxation, 2 runs (12 atoms, spin-polarised): 48 s (72 k-points, 8 steps) and 86 s (144 k-points, 9 steps) on 16 vCPUs.", "r²SCAN+U single point with band energies, 3 runs (24 atoms, spin-polarised): from 21 s (24 k-points, bands at 13 k-points) to 57 s (128 k-points, bands at 102 k-points) on 16 vCPUs (Intel Xeon), summing to 2.1 min.", "r²SCAN+U+SOC single point with band energies, 2 runs (24 atoms, 24 k-points): 2.0 min (bands at 13 k-points) and 9.2 min (with a search for the band edges over many further k-points) on 16 vCPUs.", "Together these used 5.5 vCPU-hours."]}}